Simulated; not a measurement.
{"formula": "RbScTe2", "space_group": "P6_3/mmc", "property": "refractive index and optical absorption", "method": {"name": "r²SCAN+rVV10 by independent particles, moved to HSE06's gap, without excitons, local fields, phonons or spin–orbit coupling", "program": "dft", "known_error": "In our tests on 54 crystals with direct gaps over 1.2 eV, it missed the refractive index measured below the gap by 3% on average, while Abbe numbers were about a quarter too high, and absorption near the edge was often only half the measured."}, "notes": ["If p, d or f levels of Te form a band edge, spin–orbit coupling mixes them, which can shrink the spread between polarisations.", "The onsets share the error of HSE06's gap. In our tests on 150 semiconductors to which it gave 1 to 4 eV, HSE06 missed the measured gap by 0.3 eV on average, and was up to about 1 eV too narrow in ionic ones.", "The remaining notes are on the crystal's structure and ground state.", "Without spin–orbit coupling, a narrow gap in r²SCAN+rVV10 of a compound of Sb, Te, Hg or Tl can be too wide as well as too narrow.", "With spin–orbit coupling a gap in r²SCAN+rVV10 is usually too narrow, so it needn't be nearer the real one than the gap without."], "caution": "Some of these results are doubtful; see the notes after them.", "values": {"refractive_index_at_long_wavelengths": 2.61, "electronic_permittivity": 6.81, "refractive_index_at_589_nm": 3.12, "refractive_index_at_589_nm_by_polarisation": {"across c": 3.3, "along c": 2.74}, "birefringence_at_long_wavelengths": 0.219, "birefringence_at_589_nm": 0.559, "abbe_number": null, "onset_of_direct_absorption_at_1_per_μm_eV": 2.28, "onset_above_band_gap_eV": 0.67, "onset_of_direct_absorption_at_10_per_μm_eV": 2.34, "direct_absorption_at_589_nm_per_μm": 0, "efficiency_of_an_ideal_solar_cell_0.5_μm_thick_by_direct_absorption_percent": 10.9}, "structure": {"cell": {"a": 4.295, "c": 16.809}, "sites": [["Rb", "2c", "1/3", "2/3", 0.25], ["Sc", "2a", 0, 0, 0], ["Te", "4f", "1/3", "2/3", 0.5958]], "relaxed_in": "r²SCAN+rVV10", "starting_structure": "a calculated one from the Alexandria database"}, "ground_state": {"method": "r²SCAN+rVV10", "program": "dft", "energy_above_hull_meV_per_atom": 0, "magnetic_order": "none"}, "notes_on_the_results": {"notes": ["Every transition is moved up by 0.60 eV, which makes the least direct gap 2.28 eV, as in HSE06. The band gap in HSE06 is 1.62 eV, and without phonons nothing is absorbed between the two.", "The transition across r²SCAN+rVV10's least direct gap, at Γ, is allowed: its Kane energy 2|p|²/m is 1.86 eV, as a mean over polarisations (2.8 across c and 0.02 along c). Several states lie at each end, and the Kane energy is summed over those at one end.", "Some polarisation reaches 1 per μm at 2.28 eV, and at 2.59 eV all of them do, a spread of 0.30 eV. By axis, it is first reached at 2.28 eV across c and 2.59 eV along c.", "Up to 9 eV, the mean ε₂, smoothed by 0.1 eV, has peaks of 8.0 at 3.1 eV, 11 at 4.2 eV and 7.8 at 7.2 eV.", "The mean index rises by 0.4193 from 656 to 486 nm, for an Abbe number of 5.1, which doesn't count, since the crystal absorbs at or near those wavelengths.", "Sunlight (AM1.5G) offers 25.0 mA/cm² above the band gap of 1.62 eV, of which a film 500 nm thick on a mirror, with no reflection at its front, absorbs 9.2 by direct transitions. With only the radiative loss of a perfect absorber with that gap, a film's efficiency would be 10.9%. With so indirect a gap a real film also absorbs with a phonon's help, as silicon does, and could be far more efficient.", "Spin–orbit coupling, which is left out, narrows the least direct gap by 0.32 eV, and may move the onsets by as much. The absorption at 589 nm could then be much stronger. A solar cell's efficiency could be far from this one."]}, "run_times": {"this_property": ["HSE06 single point with band energies (8 atoms, 98 k-points, bands at 2 k-points): 42 s on 16 vCPUs (Intel Xeon).", "r²SCAN+rVV10 single point with independent-particle optics (8 atoms, 98 k-points, 109 bands, k·p interpolation between the k-points): 63 s on 4 vCPUs (Intel Xeon).", "r²SCAN+rVV10 single point with independent-particle optics (8 atoms, 98 k-points, 1 k-point for the optics, 27 empty bands): 32 s on 4 vCPUs (Intel Xeon).", "Together these used 18 vCPU-minutes."]}}